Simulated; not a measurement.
{"formula": "EuS", "space_group": "Pm-3m", "property": "orbital make-up of the electronic states", "method": {"name": "r²SCAN, with Löwdin's projections of the states", "program": "our DFT code", "known_error": "In our tests on 61 crystals, our DFT code and VASP agreed within 0.05 eV on a centre and 1 point on a share nine times in ten, but another choice of orbitals often changes a share by 10 to 60% of itself, and typically moves a centre by 0.1 eV, or by 0.3 for an early metal's d and 0.7 for a metal's p."}, "notes": ["Our DFT code projects the states on free atoms' orbitals, made orthogonal by Löwdin's method, and our own script averages over energy, so counts and shares are approximate.", "A shell's centre is the mean energy of the middle 80% of its filled states, over all its element's atoms, and its marks are the means around their 10% and 90% points. Its count includes its share of the bonds, so a formally empty shell has one too.", "Energies are from the Fermi level, and states are counted down to −12 eV, or −17 for Eu 5d and S 3p. A shell may have gaps between its marks, so its centre is a mean and needn't be a level. Weight in a distant band can pull a mark far out, and the centre too.", "Densities of states are of both spins, and are converged to about 5%, except beside narrow peaks and in dips. Those at the Fermi level are averaged over about 0.1 eV, so beside a steep edge they take in its tail.", "The rest of the states lies in shells that aren't named, such as most elements' outer s, or in no orbital, as between the atoms. Most metals' empty p shells aren't projected on, so their neighbours' counts and shares take in part of that weight.", "The d shell of Eu is wide enough to take in part of the neighbours' states, so its weight in the filled states and at the Fermi level can be too high.", "These states are calculated without spin–orbit coupling, which would split Eu 4f.", "The remaining notes are on the crystal's structure and ground state.", "r²SCAN can make the volume of a compound of divalent Eu 5% too small.", "r²SCAN can choose the wrong magnetic order in a metal."], "caution": "The crystal's structure or ground state is in some doubt; see the notes after the results.", "structure": {"cell": {"a": 3.581}, "sites": [["Eu", "1a", 0, 0, 0], ["S", "1b", 0.5, 0.5, 0.5]], "relaxed_in": "r²SCAN", "starting_structure": "a calculated one from the Open Quantum Materials Database"}, "values": {"filled_shells": {"Eu 5d": {"electrons_per_atom": 1.3, "centre_eV": null, "lower_mark_eV": null, "upper_mark_eV": -1.7}, "Eu 4f": {"electrons_per_atom": 6.9, "centre_eV": -0.38, "lower_mark_eV": -0.5, "upper_mark_eV": -0.2}, "S 3p": {"electrons_per_atom": 4.7, "centre_eV": -3.66, "lower_mark_eV": -4.9, "upper_mark_eV": -2.5}}, "states_at_the_fermi_level_per_eV_per_atom": 0.26, "mean_states_per_eV_per_atom_in_ranges_from_the_fermi_level": {"−1.5 to 0 eV": 2.33, "−0.3 to 0 eV": 2.2, "0 to 0.3 eV": 0.13, "0 to 1.5 eV": 0.34}, "shares_at_the_fermi_level_percent": {"Eu 4f": 79, "Eu 5d": 11, "S 3p": 8, "the rest": 2}, "states_at_the_fermi_level_per_eV_per_atom_of_its_element": {"Eu 5d": 0.059, "Eu 4f": 0.4, "S 3p": 0.041}}, "ground_state": {"method": "r²SCAN", "program": "our DFT code", "energy_above_hull_meV_per_atom": 334, "magnetic_order": "ferromagnetic"}, "notes_on_the_results": {"notes": ["Part of Eu 5d lies far down, among the s bands, which pull its lower mark down to −13.3 eV, and can pull its centre too, which comes out at −5.30 eV, so neither is given as a value.", "Within 1.5 eV of the Fermi level the density of states, per eV and atom and averaged over about 0.1 eV, is highest (12.26) at −0.40 eV. It stays above half of that from −0.53 to −0.28 eV. Unaveraged, it is under 0.002, as in a gap or a very light band, from about −1.86 to −0.61 eV.", "The remaining notes are on the crystal's structure and ground state.", "The crystal lies 334 meV per atom above another structure of this formula, a measured one (COD 8104348) in space group Fm-3m.", "r²SCAN puts europium's filled 4f states too high, which often closes a gap, and then makes its magnetic order unreliable. In that functional the crystal's electrons nearly fill whole bands, so the real one may well be a semiconductor."]}, "run_times": {"this_property": ["Our DFT code, r²SCAN single point with density of states (2 atoms, 10×10×10 k-mesh, 18×18×18 k-mesh for the density of states, spin-polarised): 13 s on 4 vCPUs (AMD EPYC)."]}}